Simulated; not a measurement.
{"formula": "MoCrPt6", "space_group": "P4/mmm", "property": "orbital make-up of the electronic states", "method": {"name": "r²SCAN, with Löwdin's projections of the states", "program": "our DFT code", "known_error": "In our tests on 61 crystals, our DFT code and VASP agreed within 0.05 eV on a centre and 1 point on a share nine times in ten, but another choice of orbitals often changes a share by 10 to 60% of itself, and typically moves a centre by 0.1 eV, or by 0.3 for an early metal's d and 0.7 for a metal's p."}, "notes": ["Our DFT code projects the states on free atoms' orbitals, made orthogonal by Löwdin's method, and our own script averages over energy, so counts and shares are approximate.", "A shell's centre is the mean energy of the middle 80% of its filled states, over all its element's atoms, and its marks are the means around their 10% and 90% points. Its count includes its share of the bonds, so a formally empty shell has one too.", "Energies are from the Fermi level, and states are counted down to −12 eV, or −17 for Mo 4d and Cr 3d. A shell may have gaps between its marks, so its centre is a mean and needn't be a level. Weight in a distant band can pull a mark far out, and the centre too.", "Densities of states are of both spins, and are converged to about 5%, except beside narrow peaks and in dips. Those at the Fermi level are averaged over about 0.1 eV, so beside a steep edge they take in its tail.", "The rest of the states lies in shells that aren't named, such as most elements' outer s, or in no orbital, as between the atoms. Most metals' empty p shells aren't projected on, so their neighbours' counts and shares take in part of that weight.", "These states are calculated without spin–orbit coupling, which would split Pt 5d.", "The remaining notes are on the crystal's structure and ground state.", "r²SCAN puts the magnetic metals Cr, Fe and Co too low in energy beside many of their compounds, so one that has been made can seem unstable, most of all where that element is among its competing phases.", "r²SCAN can give a metal moments that are too large, or that the real one lacks, and can choose the wrong order."], "structure": {"cell": {"a": 3.919, "c": 7.868}, "sites": [["Mo", "1a", 0, 0, 0], ["Cr", "1b", 0, 0, 0.5], ["Pt", "1c", 0.5, 0.5, 0], ["Pt", "1d", 0.5, 0.5, 0.5], ["Pt", "4i", 0, 0.5, 0.2461]], "relaxed_in": "r²SCAN", "starting_structure": "a calculated one from the Alexandria database"}, "values": {"filled_shells": {"Mo 4d": {"electrons_per_atom": 5.1, "centre_eV": -3.55, "lower_mark_eV": -6.7, "upper_mark_eV": -0.6}, "Cr 3d": {"electrons_per_atom": 4.9, "centre_eV": -1.85, "lower_mark_eV": -5.0, "upper_mark_eV": -0.3}, "Pt 5d": {"electrons_per_atom": 8.9, "centre_eV": -3.85, "lower_mark_eV": -6.3, "upper_mark_eV": -1.2}}, "states_at_the_fermi_level_per_eV_per_atom": 0.71, "mean_states_per_eV_per_atom_in_ranges_from_the_fermi_level": {"−1.5 to 0 eV": 0.93, "−0.3 to 0 eV": 0.95, "0 to 0.3 eV": 0.63, "0 to 1.5 eV": 0.79}, "shares_at_the_fermi_level_percent": {"Pt 5d": 64, "Cr 3d": 15, "Mo 4d": 15, "the rest": 5}, "states_at_the_fermi_level_per_eV_per_atom_of_its_element": {"Mo 4d": 0.85, "Cr 3d": 0.87, "Pt 5d": 0.61}}, "ground_state": {"method": "r²SCAN", "program": "our DFT code", "energy_above_hull_meV_per_atom": 25, "magnetic_order": "ferromagnetic"}, "notes_on_the_results": {"notes": ["Within 1.5 eV of the Fermi level the density of states, per eV and atom and averaged over about 0.1 eV, is highest (1.17) at +0.90 eV. Within 1.5 eV of the Fermi level it is lowest (0.50) at the upper end of that range."]}, "run_times": {"this_property": ["Our DFT code, r²SCAN single point with density of states (8 atoms, 405 k-points, 2,601-point k-mesh for the density of states, spin-polarised): 33 s on 16 vCPUs (AMD EPYC)."]}}